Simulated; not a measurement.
{"formula": "Zr5Te4", "space_group": "I4/m", "property": "plasma frequency and Fermi velocity", "method": {"name": "r²SCAN", "program": "The DFT code and BoltzTraP2 26.3.1", "known_error": "In our tests on 28 metals, its plasma frequencies missed the measured ones by 13% in the median and were mostly too high, most of all in the magnets Fe and FeSn, at 1.7 and 2.6 times the measured."}, "notes": ["BoltzTraP2 interpolated the bands from 353 irreducible k-points. The sums over the Fermi surface are at 300 K, without spin–orbit coupling. The plasma frequency is Drude's, unscreened. All electrons are taken to have one mean free path λ, which isn't calculated. Correlations that make electrons heavier are left out."], "structure": {"cell": {"a": 10.86, "c": 3.882}, "sites": [["Zr", "2a", 0, 0, 0], ["Zr", "8h", 0.3092, 0.3691, 0], ["Te", "8h", 0.0529, 0.2795, 0]], "relaxed_in": "r²SCAN", "starting_structure": "a measured one from the Crystallography Open Database"}, "values": {"plasma_frequency_eV": 2.46, "rms_fermi_velocity_1e5_m_per_s": 3.0, "resistivity_times_mean_free_path_1e-16_ohm_m2": 25.7, "lowest_plasma_frequency_eV": 2.37, "highest_plasma_frequency_eV": 2.5, "resistivity_times_mean_free_path_along_best_axis_1e-16_ohm_m2": 25.0, "resistivity_times_mean_free_path_along_worst_axis_1e-16_ohm_m2": 27.1}, "ground_state": {"method": "r²SCAN", "program": "dft", "energy_above_hull_meV_per_atom": 0, "magnetic_order": "none"}, "notes_on_the_results": {"notes": ["The plasma frequency is 2.50 eV in the ab plane and 2.37 along c, with a root mean square of 2.46.", "The resistivity times λ is 25.0 × 10⁻¹⁶ Ω m² in the ab plane and 27.1 along c, with a harmonic mean of 25.7."]}, "run_times": {"this_property": ["r²SCAN single point with band energies (9 atoms, 192 k-points, bands at 53 k-points): 31 s on 4 vCPUs (Intel Xeon).", "r²SCAN single point with band energies, 4 runs (9 atoms, 192 k-points): from 14 s (bands at 143 k-points) to 31 s (bands at 320 k-points) on 16 vCPUs (Intel Xeon), summing to 96 s.", "BoltzTraP2, band interpolation and Boltzmann transport, 3 runs (9 atoms, 6 bands): from 3 s (353 irreducible k-points) to 4 s (143 irreducible k-points) on 4 vCPUs (AMD EPYC), summing to 11 s.", "Together these used 28 vCPU-minutes."]}}